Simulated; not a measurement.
{"formula": "Mg2CrO4", "space_group": "C2/c", "property": "orbital make-up of the electronic states", "method": {"name": "r²SCAN+U (U = 1 eV on Cr), with Löwdin's projections of the states", "program": "our DFT code", "known_error": "In our tests on eleven compounds of Cr to Ni, VASP's U, which acts on other orbitals than our DFT code's, gave the d states 1 to 9 points more of the valence edge, in one made the lowest empty state another band's, and moved the d states' centre up by up to 0.4 eV and the anion's p down by up to 0.6 in the five where those were compared, while another choice of orbitals often changes a share by 10 to 60% of itself."}, "notes": ["Our DFT code projects the states on free atoms' orbitals, made orthogonal by Löwdin's method, and our own script averages over energy, so counts and shares are approximate.", "A shell's centre is the mean energy of the middle 80% of its filled states, over all its element's atoms, and its marks are the means around their 10% and 90% points. Its count includes its share of the bonds, so a formally empty shell has one too.", "What a shell has below the lowest energy that is counted, as in the 2s bands of N, O and F, is left out, so its count can be short.", "Energies are from the valence-band top, and states are counted down to −12 eV. A shell may have gaps between its marks, so its centre is a mean and needn't be a level. Weight in a distant band can pull a mark far out, and the centre too.", "The U lowers the filled states of the shell that it acts on and raises the empty ones, so these figures depend on its size.", "The shares of the highest filled and the lowest empty state are means over any states that are degenerate with them. Those within 0.3 eV can differ, since a flatter band nearby can outweigh that state.", "The rest of the states lies in shells that aren't named, such as most elements' outer s, or in no orbital, as between the atoms. Most metals' empty p shells aren't projected on, so their neighbours' counts and shares take in part of that weight.", "The remaining notes are on the crystal's structure and ground state.", "r²SCAN+U can choose the wrong magnetic order, or give one to a crystal that really has none.", "With a U, an order of the d orbitals can distort a crystal far more than it really does."], "caution": "The crystal's structure or ground state is in some doubt; see the notes after the results.", "values": {"filled_shells": {"Cr 3d": {"electrons_per_atom": 3.9, "centre_eV": -3.16, "lower_mark_eV": -5.3, "upper_mark_eV": -0.4}, "O 2p": {"electrons_per_atom": 5.2, "centre_eV": -2.87, "lower_mark_eV": -4.8, "upper_mark_eV": -1.1}}, "shares_within_0.3_eV_of_the_valence_band_top_percent": {"O 2p": 51, "Cr 3d": 45, "the rest": 4}, "shares_within_0.3_eV_of_the_conduction_band_bottom_percent": {"Cr 3d": 66, "O 2p": 29, "the rest": 5}, "shares_of_the_highest_filled_state_percent": {"O 2p": 56, "Cr 3d": 42, "the rest": 2}, "shares_of_the_lowest_empty_state_percent": {"Cr 3d": 71, "O 2p": 21, "the rest": 8}, "other_spins_edge_below_the_valence_band_top_eV": 0.91, "other_spins_edge_above_the_conduction_band_bottom_eV": 1.62, "top_and_bottom_have_opposite_spins": false}, "structure": {"cell": {"a": 8.276, "b": 8.337, "c": 5.885, "beta": 134.48}, "sites": [["Mg", "4a", 0, 0, 0], ["Mg", "4e", 0, 0.3857, 0.25], ["Cr", "4c", 0.25, 0.25, 0], ["O", "8f", 0.0038, 0.2485, 0.9756], ["O", "8f", 0.2365, 0.0259, 0.9825]], "relaxed_in": "r²SCAN+U (U = 1 eV on Cr)", "starting_structure": "a calculated one from the Alexandria database"}, "ground_state": {"method": "r²SCAN+U", "program": "our DFT code", "energy_above_hull_meV_per_atom": 55, "magnetic_order": "ferromagnetic"}, "notes_on_the_results": {"notes": ["The remaining notes are on the crystal's structure and ground state.", "The crystal's structure is within 0.1 Å of space group Imma.", "The crystal's relaxation began in space group Imma with 14 atoms in the primitive cell, and didn't keep that symmetry.", "The electrons with a U may settle in several states, and this is the lowest that a search found in this cell.", "In our tests on oxides of tetravalent or pentavalent Cr, so narrow a gap in r²SCAN with a U was typically a quarter of HSE06's. So it may be several times too narrow, though the only one that we could set against measurement was too wide."]}, "run_times": {"this_property": ["Our DFT code, r²SCAN+U single point with density of states (14 atoms, 252 k-points, 1,872-point k-mesh for the density of states, spin-polarised): 62 s on 16 vCPUs (AMD EPYC)."]}}